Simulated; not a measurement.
{"formula": "K3Li2F6", "space_group": "Fmmm", "property": "magnetic ground state among collinear orders", "method": {"name": "r²SCAN", "program": "dft", "known_error": "On oxides and halides that come out as metals without a U in our tests, it told rightly whether a magnet has a net moment or is an antiferromagnet in 25 of 44, and gave moments to 32 of 38 that have no magnetic order. Its competing phases and elements may have used any of our builds. Put on one zero, their energies agreed within 0.13 meV per atom in nine of ten, but about one magnetic run in fifty ended in another state."}, "notes": ["The moments are spins alone, and a site's is that within a sphere whose radius is about 0.4 of its atom's shortest bond.", "A label such as F1 counts that element's sites, in the structure's order.", "r²SCAN can give a metal moments that are too large, or that the real one lacks, and can choose the wrong order."], "caution": "Some of these results are doubtful; see the notes after them.", "structure": {"cell": {"a": 5.208, "b": 5.624, "c": 21.515}, "sites": [["K", "4a", 0, 0, 0], ["K", "8i", 0, 0, 0.1842], ["Li", "8i", 0, 0, 0.392], ["F", "8i", 0, 0, 0.3067], ["F", "16j", 0.25, 0.25, 0.0858]], "relaxed_in": "r²SCAN", "starting_structure": "a calculated one from the Alexandria database"}, "values": {"magnetic_order": "ferromagnetic", "kind_of_order_is_decided_in_this_method": false, "net_moment_μB_per_formula_unit": 1.0, "magnetisation_T": 0.074, "site_moments_μB": {"F1": 0.04, "F2": 0.23}, "spin_polarisation_at_fermi_level_percent": -97, "whole_band_gap_of_the_insulating_spin_eV": 7.45, "list_of_orders": [{"order": "parallel spins", "energy_meV_per_magnetic_atom": 0}, {"order": "spins opposed in none of the F2–F2 pairs at 2.71 Å, none at 3.70 Å and all at 7.04 Å", "energy_meV_per_magnetic_atom": 0.2}, {"order": "spins opposed in none of the F2–F2 pairs at 2.71 Å, all at 3.70 Å and none at 7.04 Å", "energy_meV_per_magnetic_atom": 0.3}, {"order": "spins opposed in none of the F2–F2 pairs at 2.71 Å, all at 3.70 Å and all at 7.04 Å", "energy_meV_per_magnetic_atom": 0.5}]}, "ground_state": {"method": "r²SCAN", "program": "dft", "energy_above_hull_meV_per_atom": 34}, "notes_on_the_results": {"notes": ["By their coarse meshes of k-points, the list's energies can be several meV off.", "The polarisation is averaged over about 0.1 eV, and is negative since it favours the minority spin.", "The crystal's relaxation began in space group I4/mmm with 11 atoms in the primitive cell, and didn't keep that symmetry.", "The magnetic order is undecided, since the lowest states are too close to rank with confidence. One of them has opposed spins and no net moment, and the values are for another.", "This is the lowest state found from 15 collinear starts. The list's distances and energies, per magnetic atom, are from rougher runs with fewer k-points, on the structure to which parallel spins first relaxed. With the two compared states relaxed and with the full k-points, the best other state (spins opposed in none of the pairs at 2.71 Å, all at 3.70 Å and all at 7.04 Å) lies 0.3 meV per magnetic atom higher. The list leaves out further states, from +8.6 up. The atoms that count as magnetic here are 2/3 of the F.", "Parallel spins gain 13.2 meV per magnetic atom by a distortion that changes the crystal's symmetry, to which an opposed order led, and the comparison allows for that.", "The ground state's Fermi level lies about 0.4 eV below a gap of about 6.9 eV, with 1 hole between them for every 11 atoms. It is a half-metal, with its gap in the majority spin. The crystal's carriers and moments are those of holes in its anions' p bands. A functional without exact exchange spreads such holes too far, and so can a hybrid on the same symmetric structure. A real crystal would probably trap them, on single anions or in bonds between two, and not be a magnetic metal."]}}